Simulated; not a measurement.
{"formula": "Sr2Pt2Ga3Sn", "space_group": "Cm", "property": "Mössbauer parameters", "of": {"nucleus": "119Sn"}, "method": {"name": "r²SCAN", "program": "dft", "known_error": "In our tests its isomer shifts missed 27 measured ones by 0.12 mm/s on average, and its splittings were typically a quarter off, and too large for tin(II)."}, "notes": ["The parameters are for atoms at rest. Velocities are for the γ ray of 23.87 keV. The splitting has the sign of eQVzz, for the excited level's tabulated quadrupole moment Q of −132 mb (Stone, IAEA, INDC(NDS)-0833, 2021).", "The isomer shift is against CaSnO₃ or SnO₂, from the density at the nucleus by a straight line that is fitted to the measured shifts of 27 sites. How well it ranks similar crystals hasn't been tested.", "Spin–orbit coupling is left out, which can move the gradients at and beside Pt and Sn. In our tests it moved some heavy elements' by next to nothing, and Bi's in Bi₂Se₃ by over half."], "structure": {"cell": {"a": 11.476, "b": 4.277, "c": 7.318, "beta": 90.41}, "sites": [["Sr", "2a", 0, 0, 0], ["Sr", "2a", 0.1176, 0, 0.5182], ["Pt", "2a", 0.2706, 0, 0.0133], ["Pt", "2a", 0.8352, 0, 0.5271], ["Ga", "2a", 0.3873, 0, 0.7134], ["Ga", "2a", 0.72, 0, 0.8284], ["Ga", "2a", 0.724, 0, 0.2092], ["Sn", "2a", 0.4058, 0, 0.3207]], "relaxed_in": "r²SCAN", "starting_structure": "a calculated one from the Open Quantum Materials Database"}, "values": {"sites": {"Sn": {"isomer_shift_mm_per_s": 1.91, "quadrupole_splitting_mm_per_s": -0.68, "Vzz_1e21_V_per_m2": 8.09, "asymmetry": 0.33, "Vzz_axis": "at 46° to its shortest bond (to Pt)"}}}, "ground_state": {"method": "r²SCAN", "program": "dft", "energy_above_hull_meV_per_atom": 41, "magnetic_order": "none"}, "notes_on_the_results": {"notes": ["By Löwdin's projections, Sn's valence shell holds 1.31 s and 2.68 p electrons, of which the p orbital along the axis of Vzz holds 0.85 electrons, and the two across it 0.92 each on average. These counts move charge from anions to cations, so they compare only between sites with like neighbours, and to about 0.03 electron. In our tests an imbalance of under 0.2 electron followed the gradient poorly. In a few test crystals an s electron was worth about +3.6 mm/s of shift, and a p electron −0.4."]}, "run_times": {"this_property": ["r²SCAN single point with electric field gradients, 2 runs (8 atoms): 31 s (1,080 k-points) and 56 s (2,240 k-points) on 16 vCPUs (AMD EPYC).", "r²SCAN single point (8 atoms, 540 k-points): 21 s on 16 vCPUs (AMD EPYC).", "Together these used 29 vCPU-minutes."]}}